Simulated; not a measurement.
{"formula": "Rb2AgF5", "space_group": "P4/mmm", "property": "magnetic ground state among collinear orders", "method": {"name": "r²SCAN", "program": "dft", "known_error": "On insulators without a U in our tests, it told rightly whether a magnet has a net moment or is an antiferromagnet in 124 of 135, missed measured ordered moments by 0.4 μB on average, and gave an order to 9 of 22 that really have none. Its competing phases and elements may have used any of our builds. Put on one zero, their energies agreed within 0.13 meV per atom in nine of ten, but about one magnetic run in fifty ended in another state."}, "notes": ["The moments are spins alone, and a site's is that within a sphere whose radius is about 0.4 of its atom's shortest bond.", "A label such as F2 counts that element's sites, in the structure's order."], "caution": "Some of these results are doubtful; see the notes after them.", "values": {"magnetic_order": "antiferromagnetic", "kind_of_order_is_decided_in_this_method": true, "net_moment_μB_per_formula_unit": 0.0, "site_moments_μB": {"Ag": [0.77, -0.77], "F2": [0.17, -0.17]}, "list_of_orders": [{"order": "the ground state's order (spins opposed in all of the Ag–Ag pairs at 4.17 Å and all at 6.17 Å)", "energy_meV_per_magnetic_atom": -42}, {"order": "spins opposed in all of the Ag–Ag pairs at 4.17 Å and 3/4 at 6.17 Å", "energy_meV_per_magnetic_atom": -41}, {"order": "spins opposed in all of the Ag–Ag pairs at 4.17 Å and half at 6.17 Å", "energy_meV_per_magnetic_atom": -41}, {"order": "spins opposed in all of the Ag–Ag pairs at 4.17 Å and 1/4 at 6.17 Å", "energy_meV_per_magnetic_atom": -40}, {"order": "parallel spins (0.5 μB on Ag)", "energy_meV_per_magnetic_atom": 0}]}, "structure": {"cell": {"a": 6.241, "c": 4.093}, "sites": [["Rb", "2e", 0, 0.5, 0.5], ["Ag", "1a", 0, 0, 0], ["F", "1b", 0, 0, 0.5], ["F", "4j", 0.2331, 0.2331, 0]], "relaxed_in": "r²SCAN", "starting_structure": "a calculated one from the Alexandria database"}, "ground_state": {"method": "r²SCAN", "program": "dft", "energy_above_hull_meV_per_atom": 18}, "notes_on_the_results": {"notes": ["By their coarse meshes of k-points, the list's energies can be several meV off.", "Spins are opposed in all of the Ag–Ag pairs at 4.09 Å. The spins form alternating (111) layers, 3.0 Å apart. The pairs that F bridges at over 140° are Ag–F–Ag at 4.09 Å (180°), all opposed.", "This is the lowest state found from 14 collinear starts. The list's distances and energies, per Ag, are from rougher runs with fewer k-points, on the structure relaxed from parallel spins. With the two compared states relaxed and with the full k-points, this state lies 65 meV per Ag below parallel spins. The list leaves out further states, from −39 up. In the list, the state at 0 is a metal.", "Without a U, the gap in r²SCAN of a compound with moments on an open d shell can be several times too narrow."]}}